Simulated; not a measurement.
{"formula": "KBaSeBr", "space_group": "P4/mmm", "property": "band gap", "method": {"name": "HSE06, without phonons or spin–orbit coupling, but for the values that name the coupling", "program": "dft", "known_error": "In our tests on 150 semiconductors to which it gave 1 to 4 eV, HSE06 missed the measured gap by 0.3 eV on average, and was up to about 1 eV too narrow in ionic ones."}, "notes": ["The change that spin–orbit coupling makes to the gap is from HSE06 made self-consistent with it.", "In our tests on 16 gaps under 4 eV, HSE06 with the coupling was 0.2 eV narrower than measured on average, and it can be 1 eV narrower in an ionic crystal."], "values": {"band_gap_eV": 3.18, "gap_type": "direct", "valence_top_at": "Γ", "conduction_bottom_at": "Γ", "least_direct_gap_eV": 3.18, "band_gap_with_spin_orbit_eV": 3.02, "least_direct_gap_with_spin_orbit_eV": 3.02}, "structure": {"cell": {"a": 4.624, "c": 6.638}, "sites": [["K", "1a", 0, 0, 0], ["Ba", "1d", 0.5, 0.5, 0.5], ["Se", "1b", 0, 0, 0.5], ["Br", "1c", 0.5, 0.5, 0]], "relaxed_in": "r²SCAN+rVV10", "starting_structure": "a calculated one from the Alexandria database"}, "ground_state": {"method": "r²SCAN+rVV10", "program": "dft", "energy_above_hull_meV_per_atom": 54, "band_gap_eV": 2.66, "magnetic_order": "none"}, "run_times": {"this_property": ["HSE06 single point with band energies (4 atoms, 64 k-points, bands at 1 k-point): 10 s on 16 vCPUs (Intel Xeon).", "r²SCAN+SOC single point with band energies (4 atoms, 36 k-points, with a search for the band edges over many further k-points): 5 s on 16 vCPUs (Intel Xeon).", "HSE06+SOC single point (4 atoms, 64 k-points): 40 s on 16 vCPUs (Intel Xeon).", "r²SCAN single point, 2 runs (4 atoms): 4 s (64 k-points) and 12 s (256 k-points) on 4 vCPUs (Intel Xeon).", "r²SCAN single point with band energies, 6 runs (4 atoms, 64 k-points): from 6 s (bands at 6 k-points) to 10 s (bands at 66 k-points) on 4 vCPUs (Intel Xeon), summing to 48 s.", "Together these used 19 vCPU-minutes."]}}